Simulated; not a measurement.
{"formula": "C14H18N4O12Zn", "space_group": "P-1", "property": "effective masses", "method": {"name": "r²SCAN+rVV10 without spin–orbit coupling or phonons, as the bare bands' conductivity masses, averaged over each edge's carriers at 300 K", "program": "The DFT code and BoltzTraP2 26.3.1"}, "notes": ["A carrier's mass is the harmonic mean over directions.", "The distance to the next band is the least at one k-point, among the states within 0.1 eV of the edge.", "Values are capped at 50 mₑ. A heavier mass is only rough, and the interpolation's noise can make it far too light.", "Coordinates of k are in the reciprocal axes of the conventional cell.", "The remaining notes are on the crystal's structure and ground state.", "In a crystal of molecules, the gap in r²SCAN+rVV10 was typically 35 to 45% narrower than by G₀W₀ in our tests."], "caution": "Some of these results are doubtful; see the notes after them.", "structure": {"cell": {"a": 6.371, "b": 8.168, "c": 9.183, "alpha": 102.51, "beta": 107.51, "gamma": 95.91}, "sites": [["N", "2i", 0.06, 0.2591, 0.1124], ["N", "2i", 0.2565, 0.3486, 0.2059], ["H", "2i", 0.1031, 0.7305, 0.2977], ["H", "2i", 0.1421, 0.9556, 0.7564], ["H", "2i", 0.144, 0.1859, 0.4955], ["H", "2i", 0.2473, 0.139, 0.8567], ["H", "2i", 0.272, 0.4489, 0.8818], ["H", "2i", 0.2739, 0.0061, 0.5309], ["H", "2i", 0.2873, 0.089, 0.3686], ["H", "2i", 0.3341, 0.6996, 0.6714], ["H", "2i", 0.4529, 0.8841, 0.7686], ["Zn", "1a", 0, 0, 0], ["C", "2i", 0.0849, 0.5958, 0.2439], ["C", "2i", 0.1195, 0.5009, 0.8536], ["C", "2i", 0.1238, 0.6716, 0.92], ["C", "2i", 0.2699, 0.514, 0.2682], ["C", "2i", 0.2824, 0.1204, 0.4887], ["C", "2i", 0.3352, 0.7901, 0.0352], ["C", "2i", 0.4982, 0.3941, 0.6323], ["O", "2i", 0.1015, 0.0588, 0.8105], ["O", "2i", 0.3097, 0.8167, 0.6959], ["O", "2i", 0.3165, 0.9416, 0.0918], ["O", "2i", 0.3386, 0.4652, 0.5977], ["O", "2i", 0.492, 0.2724, 0.9339], ["O", "2i", 0.4929, 0.2285, 0.5896]], "relaxed_in": "r²SCAN+rVV10", "starting_structure": "a measured one from the Crystallography Open Database"}, "values": {"electron_mass_mₑ": 2.4, "electron_masses_by_direction_mₑ": {"at 14° from [101]": 1.2, "at 14° from [11−1]": 4.4, "at 23° from [1−10]": 5.9}, "electron_density_of_states_mass_mₑ": 2.7, "effective_density_of_conduction_states_at_300_K_per_cm3": 1.1e+20, "conduction_bottom_at": "zone-boundary point k = (0.5, 0, −0.5)", "distance_to_the_next_conduction_band_eV": 0.3, "hole_mass_mₑ": 8.7, "hole_masses_by_direction_mₑ": {"at 11° from [1−10]": 3.3, "at 3° from [110]": 25, "normal to the ab plane": "over 50"}, "hole_density_of_states_mass_mₑ": 11, "effective_density_of_valence_states_at_300_K_per_cm3": 9.2e+20, "valence_top_at": "zone-boundary point k = (0, 0, 0.5)", "distance_to_the_next_valence_band_eV": 0.24}, "ground_state": {"method": "r²SCAN+rVV10", "program": "dft", "energy_above_hull_meV_per_atom": 227, "magnetic_order": "none"}, "notes_on_the_results": {"notes": ["Holes, whose edge lies at the zone-boundary point k = (0, 0, 0.5): 3.29 mₑ at 11° from [1−10], 25.0 at 3° from [110] and 630 normal to the ab plane, with a harmonic mean of 8.67. Their density-of-states mass, with all bands and valleys, is 11.0 mₑ. At the edge's own wavevector, the next band lies 0.54 eV lower. Among the states within 0.1 eV of the edge, that vertical distance falls to about 0.24 eV.", "The remaining notes are on the crystal's structure and ground state.", "Its volume ends 7% smaller and its cell's c ends 6% shorter than in the measured structure from which it began. The calculation leaves out thermal and zero-point expansion."], "on_the_method": {"known_error": "We have no test on crystals of molecules or on bands as narrow as its holes', whose masses depend strongly on the functional, and whose real carriers often hop as small polarons."}}, "run_times": {"this_property": ["r²SCAN+rVV10 single point with band energies, 6 runs (49 atoms, 36 k-points): from 9 s (bands at 1 k-point) to 72 s (bands at 320 k-points) on 16 vCPUs (AMD EPYC), summing to 3.3 min.", "BoltzTraP2, band interpolation and Boltzmann transport (49 atoms, 5 bands, 481 irreducible k-points): 9 s on 4 vCPUs (Intel Xeon).", "Together these used 54 vCPU-minutes."]}}